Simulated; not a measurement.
{"formula": "CsPt4O8", "space_group": "R-3m", "property": "electric field gradients and quadrupole couplings", "method": {"name": "r²SCAN", "program": "dft", "known_error": "In our tests on 74 crystals, none a known magnet or with a U, 83 quadrupole couplings lay typically 10% from the measured ones, but small ones can be far off, and in four salts with nearly degenerate d orbitals Fe's Mössbauer splittings were mostly 1.6 to 3 times too large."}, "notes": ["The gradients are for atoms at rest. Vzz is the tensor's principal value of largest size. A coupling is the size of eQVzz/h, for the isotope's tabulated quadrupole moment Q (Stone, IAEA, INDC(NDS)-0833, 2021). A site's number counts its element's sites in the structure's order.", "Spin–orbit coupling is left out, which can move the gradients at and beside Pt. In our tests it moved some heavy elements' by next to nothing, and Bi's in Bi₂Se₃ by over half.", "The gradients are those of the magnetic state, whose order, uneven filling of the orbitals or slight distortion can give a site a gradient or an asymmetry that the structure's symmetry forbids. Where it makes a site's atoms differ, the largest is given. An NQR line leaves out the hyperfine field of that order, which would split it.", "The remaining notes are on the crystal's structure and ground state.", "Without a U, r²SCAN can turn an insulating oxide or halide with moments into a metal.", "r²SCAN can give a metal moments that are too large, or that the real one lacks, and can choose the wrong order."], "caution": "Some of these results are doubtful; see the notes after them.", "values": {"sites": {"Cs": {"Vzz_1e21_V_per_m2": -8.11, "asymmetry": 0.0, "isotope": "133Cs", "quadrupole_coupling_size_MHz": 0.673, "highest_NQR_line_MHz": 0.144}, "Pt1": {"Vzz_1e21_V_per_m2": null}, "Pt2": {"Vzz_1e21_V_per_m2": null}, "O1": {"Vzz_1e21_V_per_m2": -8.52, "asymmetry": 0.0, "Vzz_axis": "along c", "isotope": "17O", "quadrupole_coupling_size_MHz": 5.27, "highest_NQR_line_MHz": 1.58}, "O2": {"Vzz_1e21_V_per_m2": -8.37, "asymmetry": 0.02, "Vzz_axis": "along c", "isotope": "17O", "quadrupole_coupling_size_MHz": 5.18, "highest_NQR_line_MHz": 1.55}}}, "structure": {"cell": {"a": 6.313, "c": 20.982}, "sites": [["Cs", "3a", 0, 0, 0], ["Pt", "3b", 0, 0, 0.5], ["Pt", "9d", 0.5, 0, 0.5], ["O", "6c", 0, 0, 0.2098], ["O", "18h", 0.1638, 0.8362, 0.5458]], "relaxed_in": "r²SCAN", "starting_structure": "a calculated one from the Alexandria database"}, "ground_state": {"method": "r²SCAN", "program": "dft", "energy_above_hull_meV_per_atom": 37, "magnetic_order": "ferromagnetic", "kind_of_order_is_decided_in_this_method": false}, "notes_on_the_results": {"notes": ["In 10²¹ V/m², Vzz comes out as −1.19 (asymmetry 0.00) at Pt1 and +5.31 (asymmetry 0.52) at Pt2. That isn't given as a value, since it's what is left of large parts that cancel, on which our codes have disagreed.", "By Löwdin's projections, O1's p orbital along the axis of Vzz holds 1.75 electrons, and the two across it 1.55 each on average; O2's p orbital along the axis of Vzz holds 1.74 electrons, and the two across it 1.56 each on average. These counts move charge from anions to cations, so they compare only between sites with like neighbours, and to about 0.03 electron. In our tests such counts followed large changes of a gradient, but not always those of about 10%.", "At Cs, a coarser mesh of k-points may change the gradient by up to a quarter, or by 0.04 × 10²¹ V/m² where it is small.", "The remaining notes are on the crystal's structure and ground state.", "The magnetic order is undecided, since the lowest states are too close to rank with confidence.", "The ground state's Fermi level lies about 0.1 eV above a gap of about 1.8 eV, with 1 electron between them for every 13 atoms."]}, "run_times": {"this_property": ["r²SCAN single point with electric field gradients, 2 runs (13 atoms, spin-polarised): 16 s (432 k-points) and 27 s (800 k-points) on 16 vCPUs.", "r²SCAN single point (13 atoms, 8×8×8 k-mesh, spin-polarised): 29 s on 16 vCPUs (Intel Xeon).", "Together these used 19 vCPU-minutes."]}}